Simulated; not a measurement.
{"formula": "Co2ZnC", "space_group": "R3m", "property": "optical response and colour of a metal", "method": {"name": "r²SCAN", "program": "dft", "known_error": "In our tests on 21 metals, its reflectance near 633 nm missed the measured one by 4 percentage points in the median, but by 19 to 28 in copper, TiN and AuAl₂, and in an earlier test by 38 in VN."}, "notes": ["The spectrum is that of independent particles, without local fields or spin–orbit coupling. The free electrons' damping isn't calculated, but taken as 0.1 eV. The transitions between bands are smeared by 0.1 eV, and their lifetimes, which would smooth peaks and dips, are left out.", "A reflectance is a flat surface's at normal incidence, and the colour is that of its mirror reflection in daylight. They and ε are means over polarisations. The film is free-standing and has that mean ε, and the sunlight is AM1.5G. The sphere is far smaller than the wavelength, and a value for a range is a mean over photon energy.", "The lowest plasmon is taken as the first energy at which ε₁ rises through zero with an ε₂ under 2, or under 5 if that zero is sharp. The strongest peak of energy loss can lie far higher. Over 8 eV ε₁ often grazes zero, so the plasmon can be many eV wide, and another zero could have counted. Its energy hasn't been tested against measurement.", "The remaining notes are on the crystal's structure and ground state.", "r²SCAN puts the magnetic metals Cr, Fe and Co too low in energy beside many of their compounds, so one that has been made can seem unstable, most of all where that element is among its competing phases."], "structure": {"cell": {"a": 2.802, "c": 17.902}, "sites": [["Co", "3a", 0, 0, 0], ["Co", "3a", 0, 0, 0.2249], ["Zn", "3a", 0, 0, 0.4462], ["C", "3a", 0, 0, 0.6129]], "relaxed_in": "r²SCAN", "starting_structure": "a calculated one from the Alexandria database"}, "values": {"unscreened_plasma_energy_of_free_electrons_eV": 2.94, "least_unscreened_plasma_energy_over_polarisations_eV": 2.35, "polarisation_of_plasmon_and_onset": "across c", "lowest_plasmon_eV": 12.79, "interband_onset_eV": null, "reflectance_percent": {"450 nm": 43, "550 nm": 50, "633 nm": 49, "650 nm": 49}, "permittivity_at_633_nm": {"ε1": 6.3, "ε2": 16}, "interband_ε2": {"0.5 eV": 35, "0.75 eV": 48, "1 eV": 39, "1.25 eV": 27, "1.5 eV": 18, "2 eV": 16, "3 eV": 12, "5 eV": 14}, "colour_CIELAB": {"L*": 76, "a*": -2, "b*": 6, "C*": 6}, "sunlight_absorbed_by_an_opaque_piece_percent": 48, "daylight_through_a_10_nm_film_percent": 26, "width_of_hyperbolic_range_eV": 0.08, "absorption_of_a_small_sphere_in_water_um2_per_um3": {"400 to 700 nm": 15, "700 to 1350 nm": 5.2}, "mean_interband_ε2_from_800_to_2500_nm": 35}, "ground_state": {"method": "r²SCAN", "program": "dft", "energy_above_hull_meV_per_atom": 195, "magnetic_order": "none"}, "notes_on_the_results": {"notes": ["The free electrons' plasma energy is 2.94 eV (3.2 across c and 2.3 along c). The plasmon is given for light polarised across c, where the crystal conducts best. That polarisation's ε₁ first rises through zero at 0.59 eV, but with an ε₂ of 23 that is too damped to count as a plasmon. The lowest zero that is sharp, or has little loss, is the plasmon at 12.79 eV.", "Up to 8 eV, the mean ε₂ of the transitions between bands has local peaks of 48 at 0.8 eV, 18 at 3.7 eV and 14 at 5.6 eV. For light polarised across c, the ε₂ of the transitions between bands is already over 1 at 0.3 eV, the lowest energy that is looked at, so no onset is given. A clear window, in which it stays under 1 just above the plasmon, is looked for only where the plasmon lies under 5 eV.", "At 633 nm, by axis, ε is 12 + 17i across c and −4.6 + 15i along c. Depending on the polarisation, it reflects 45% across c and 56% along c, a contrast of 11 points.", "Between 0.5 and 5 eV, a small sphere of it in water absorbs with its most prominent peak at 3.12 eV, where its cross-section for each volume is 24 μm² per μm³ and ε is 3.3 + 7.6i for the polarisation that absorbs most. By 5 eV that cross-section has risen further, to 32. The sphere's plasmon needs ε₁ near −3.5 and a small ε₂.", "From 0.3 eV, the lowest energy that is looked at, to 0.38 eV the crystal is hyperbolic: ε₁ is negative for one polarisation and positive for another, and in both larger in size than ε₂. The loss matters least at 0.32 eV, where ε is −64 + 51i across c and 40 + 26i along c. Its upper end is set by the negative ε₁, and just beyond it ε is −34 + 35i across c."]}, "run_times": {"this_property": ["r²SCAN single point with independent-particle optics (4 atoms, 1,350 k-points, 51 bands, k·p interpolation between the k-points): 35 s on 4 vCPUs (AMD EPYC)."]}}